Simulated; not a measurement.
{"material": "amorphous SiO₂/largely crystalline HfO₂ with an oxide layer of 50% Ba and 50% In, at 3.6×10¹⁴ cations/cm²", "family": "thinner and thicker dipole layers between amorphous silica and largely crystalline hafnia", "design": {"dopant": "Ba", "codopant": "In", "share": 50, "cations": 4}, "added_cations_1e14_per_cm2": {"Ba": 1.81, "In": 1.81}, "method": "Learned potentials made this structure. NEP89 quenched the two films, and PET-MAD relaxed them, and then, with every mass set to 25 u, melted the middle of the stack at 5000 K, held it at 3200 K for 4.5 ps, cooled it to 1400 K in 9 ps and then to 100 K, and relaxed it. r²SCAN at 500 eV (PAW, Γ point, dipole correction) then relaxed it for up to 12 steps, towards 0.12 eV/Å. Atoms tagged 0 stayed where the potentials put them, and those tagged 2 moved as one body. The undoped stacks' and crystalline oxides' values were calculated beforehand in the DFT code, with the same PAW files. A threshold shift is the vacuum step of a blank, which is the same stack with a layer of HfO₂, less this stack's. The blank's layer has as many cations as this one. What HSE06 adds to the blank is taken from a blank with eight. No cell was tested for whether bonds still join the silica to the hafnia.", "check_against_measurements": "At this dose the method failed its check. With La, Al and Y, mean shifts from the blank were 0.165 V off, where predicting no shift gives 0.166, though the three came out in the measured order. From the stack with no layer, which wasn't the check's zero, they were 0.05 V off. The measured values were interpolated or scaled from other doses, and the other elements and quantities are unchecked at this one. No measured shift was compared for Ba. No measured shift was compared for In.", "limits": "There is no silicon channel, gate metal or fixed charge, and the layer was put at the interface by hand. The potentials have no explicit long-range electrostatics. PET-MAD's energies favour large dipoles more than r²SCAN's do, so it probably exaggerates differences between layers. The slab's free faces can set its gap. The melt's height is fixed by an assumed volume for each oxide, which the added thickness mostly repeats.", "note": "This is one small glass. Its step scatters from glass to glass by 0.6 to 1.2 V, depending on the layer, so only the mean of many is a prediction. A state's shares are as the DFT code divides it among the atoms, and another division would give other shares.", "zero_of_the_shifts": "The blank only adds HfO₂ to HfO₂, which should shift nothing, yet its vacuum step lies 0.21 ± 0.05 V from that of the stack with no layer, for an unknown cause. So the zero of these shifts is unsure by about that much, and those from the blank were mostly more negative than the measured ones.", "threshold_shift_of_all_cells_V": {"mean": -0.468, "standard_error": 0.082, "cells": 128, "mean_from_the_stack_with_no_layer": -0.255}, "r2SCAN": {"vacuum_step_hafnia_less_silica_eV": 0.993, "slab_gap_eV": 3.126, "highest_filled_state_shares": {"Si": 0.0, "O": 0.96, "Hf": 0.04, "Ba": 0.0, "In": 0.0}, "lowest_empty_state_shares": {"Si": 0.07, "O": 0.55, "Hf": 0.06, "Ba": 0.01, "In": 0.31}, "threshold_shift_V": -1.492, "largest_force_left_eV_per_angstrom": 0.118, "dopants": {"Ba": {"effective_coordination_number": 7.95, "oxygen_bond_angstrom": 2.791, "share_of_its_oxygens_on_Si": 0.25, "share_of_its_oxygens_on_Hf": 0.88}, "In": {"effective_coordination_number": 4.0, "oxygen_bond_angstrom": 2.068, "share_of_its_oxygens_on_Si": 0.25, "share_of_its_oxygens_on_Hf": 0.75}}, "Si_O_Si_bridges": 43, "oxygens_on_one_Si": 10, "O_O_bonds": 0}, "structure_from_the_learned_potentials": {"cell_angstrom": [10.5, 10.5, 29.0], "elements": "Si O O Si Si Si Si O O Si Si O Si O O O O O O Si O O Si O O O O Si O Si O Si O O O O O O Si O O O Si O Si O Si Si O Si O Si Si O O Si O O O O O O O Si O Si O O O O O O O O O O Hf O O O O O O Hf Hf O Hf Hf Hf Hf O Hf O O Hf Hf Hf O O O O O O Hf Hf O O O O O O O Hf O O Hf O O O O O Hf O Hf O O O O O O O Hf O Hf O Hf Hf O O O Hf O Hf Hf O O Ba In O Ba O O In", "tags": "111001111100101010001101100110101000101010111000011100101001101101110101111211211211111112111211211121221121112122111221211122121221121121112211111111111", "positions_angstrom": [[10.461, 1.239, 12.682], [4.379, 5.658, 13.383], [3.368, 8.304, 11.746], [3.596, 3.694, 6.706], [5.059, 10.08, 8.526], [9.202, 3.694, 11.851], [2.763, 5.364, 13.822], [7.363, 4.045, 16.453], [7.488, 1.63, 14.151], [2.047, 7.344, 11.718], [6.963, 6.134, 8.293], [6.933, 4.547, 8.584], [9.96, 9.177, 11.149], [4.485, 0.013, 5.316], [5.869, 3.602, 12.805], [4.47, 0.942, 7.83], [9.432, 9.86, 16.01], [0.477, 1.61, 7.973], [4.698, 9.013, 7.378], [1.615, 8.083, 7.165], [2.278, 4.081, 12.952], [10.298, 5.917, 9.399], [4.222, 6.594, 6.659], [0.075, 4.44, 11.442], [8.049, 3.911, 10.74], [10.227, 4.294, 7.315], [6.672, 10.283, 8.692], [4.584, 9.32, 11.375], [4.875, 4.948, 10.743], [5.058, 1.201, 6.312], [8.839, 4.164, 13.351], [3.952, 9.093, 5.914], [9.926, 10.119, 9.802], [4.401, 7.62, 5.378], [2.312, 8.982, 5.956], [0.42, 6.954, 7.092], [2.027, 6.696, 13.216], [8.428, 6.353, 7.591], [4.447, 3.578, 9.875], [5.656, 6.439, 7.401], [0.754, 8.206, 11.247], [4.059, 3.789, 8.254], [2.686, 2.632, 12.369], [3.424, 2.804, 10.911], [7.247, 3.275, 9.491], [4.502, 2.638, 5.862], [7.608, 0.792, 7.794], [0.862, 3.185, 7.79], [8.03, 2.126, 8.665], [7.116, 7.476, 11.132], [2.345, 9.726, 14.538], [0.897, 5.027, 10.191], [9.959, 5.845, 7.831], [2.048, 3.235, 6.69], [8.6, 8.163, 11.44], [10.395, 0.1, 8.227], [6.987, 7.033, 9.617], [1.39, 3.783, 9.217], [3.802, 5.15, 6.058], [4.274, 9.745, 9.856], [4.902, 0.142, 12.217], [8.996, 0.065, 7.364], [2.488, 5.228, 15.407], [5.488, 5.078, 12.285], [0.916, 9.347, 7.966], [6.938, 5.653, 16.652], [5.803, 2.653, 9.92], [5.972, 8.517, 11.467], [6.688, 1.162, 6.477], [2.072, 6.042, 10.693], [2.917, 7.122, 7.574], [6.786, 6.212, 12.187], [2.364, 8.179, 16.745], [9.481, 2.218, 18.877], [9.256, 7.579, 19.939], [6.809, 0.273, 23.684], [5.635, 1.633, 13.286], [1.334, 0.072, 16.77], [8.739, 6.049, 22.044], [4.548, 8.431, 18.16], [2.905, 5.216, 18.291], [10.003, 4.009, 21.303], [3.95, 7.099, 20.425], [5.782, 10.035, 18.824], [1.487, 4.013, 17.035], [10.252, 7.777, 14.151], [2.639, 9.761, 18.253], [7.473, 10.491, 15.516], [0.292, 2.382, 20.421], [5.337, 5.85, 22.554], [6.502, 3.853, 19.273], [5.619, 2.444, 20.719], [5.268, 0.753, 15.062], [3.65, 9.441, 22.512], [5.368, 6.811, 19.119], [10.389, 5.954, 20.731], [7.676, 7.628, 21.338], [3.923, 10.298, 19.789], [10.205, 3.781, 16.286], [1.464, 1.597, 12.164], [6.721, 4.851, 23.528], [10.312, 1.705, 14.221], [0.441, 7.55, 21.808], [5.569, 9.892, 22.494], [1.572, 6.858, 18.116], [9.35, 9.881, 18.84], [7.483, 2.716, 21.595], [6.366, 6.115, 20.784], [6.474, 1.423, 18.423], [10.464, 7.597, 17.01], [2.061, 2.512, 21.429], [7.671, 6.326, 17.915], [2.813, 0.584, 21.257], [6.135, 7.92, 22.664], [8.504, 1.619, 16.581], [7.766, 2.906, 18.192], [1.451, 3.255, 18.947], [6.454, 0.305, 20.877], [4.695, 4.136, 21.531], [7.133, 9.076, 14.231], [3.583, 6.581, 23.056], [2.925, 4.095, 20.274], [0.194, 5.589, 18.738], [0.712, 8.822, 15.509], [8.618, 9.307, 21.955], [9.962, 0.841, 21.399], [10.061, 10.187, 12.425], [8.974, 2.436, 23.634], [5.378, 5.811, 17.134], [1.91, 5.675, 21.022], [4.53, 1.327, 22.081], [10.108, 0.666, 17.614], [9.43, 2.093, 11.775], [8.251, 0.965, 22.515], [6.671, 8.379, 19.631], [10.291, 9.324, 20.706], [8.375, 4.092, 22.729], [4.056, 2.592, 19.489], [1.249, 0.53, 19.362], [3.986, 0.279, 17.148], [2.533, 7.708, 21.812], [1.528, 9.639, 21.56], [8.941, 2.978, 14.968], [3.124, 0.798, 15.393], [3.6, 2.025, 13.597], [1.576, 8.286, 19.42], [4.69, 7.957, 15.469], [8.331, 7.44, 14.003], [6.907, 9.436, 17.142], [4.716, 3.228, 17.172], [7.111, 6.382, 15.234], [2.392, 2.514, 16.209], [8.641, 8.118, 17.938]]}, "structure_after_r2SCAN": {"cell_angstrom": [10.5, 10.5, 29.0], "elements": "Si O O Si Si Si Si O O Si Si O Si O O O O O O Si O O Si O O O O Si O Si O Si O O O O O O Si O O O Si O Si O Si Si O Si O Si Si O O Si O O O O O O O Si O Si O O O O O O O O O O Hf O O O O O O Hf Hf O Hf Hf Hf Hf O Hf O O Hf Hf Hf O O O O O O Hf Hf O O O O O O O Hf O O Hf O O O O O Hf O Hf O O O O O O O Hf O Hf O Hf Hf O O O Hf O Hf Hf O O Ba In O Ba O O In", "tags": "111001111100101010001101100110101000101010111000011100101001101101110101111211211211111112111211211121221121112122111221211122121221121121112211111111111", "positions_angstrom": [[10.518, 1.201, 12.577], [4.352, 5.596, 13.342], [3.383, 8.245, 11.69], [3.596, 3.694, 6.706], [5.059, 10.08, 8.526], [9.236, 3.689, 11.813], [2.724, 5.302, 13.752], [7.324, 3.771, 16.155], [7.587, 1.434, 13.841], [2.048, 7.324, 11.667], [6.963, 6.134, 8.293], [6.933, 4.547, 8.584], [9.965, 9.146, 11.098], [4.485, 0.013, 5.316], [5.925, 3.602, 12.772], [4.47, 0.942, 7.83], [9.521, 9.704, 15.658], [0.477, 1.61, 7.973], [4.698, 9.013, 7.378], [1.615, 8.083, 7.165], [2.262, 4.038, 12.846], [10.299, 5.918, 9.391], [4.222, 6.594, 6.659], [0.084, 4.485, 11.433], [8.078, 3.913, 10.712], [10.227, 4.294, 7.315], [6.672, 10.283, 8.692], [4.553, 9.294, 11.317], [4.88, 4.938, 10.715], [5.058, 1.201, 6.312], [8.849, 4.166, 13.302], [3.952, 9.093, 5.914], [9.929, 10.129, 9.776], [4.401, 7.62, 5.378], [2.312, 8.982, 5.956], [0.42, 6.954, 7.092], [2.037, 6.666, 13.16], [8.428, 6.353, 7.591], [4.466, 3.574, 9.856], [5.656, 6.439, 7.401], [0.778, 8.195, 11.158], [4.059, 3.789, 8.254], [2.706, 2.589, 12.287], [3.438, 2.773, 10.835], [7.256, 3.278, 9.488], [4.502, 2.638, 5.862], [7.608, 0.792, 7.794], [0.862, 3.185, 7.79], [8.03, 2.126, 8.665], [7.11, 7.503, 11.087], [2.328, 9.64, 14.189], [0.906, 5.033, 10.176], [9.959, 5.845, 7.831], [2.048, 3.235, 6.69], [8.61, 8.152, 11.306], [10.395, 0.1, 8.227], [6.947, 7.057, 9.578], [1.39, 3.783, 9.217], [3.802, 5.15, 6.058], [4.216, 9.723, 9.805], [4.85, 0.126, 12.128], [8.996, 0.065, 7.364], [2.362, 5.137, 15.315], [5.493, 5.058, 12.259], [0.916, 9.347, 7.966], [6.934, 5.378, 16.366], [5.821, 2.644, 9.915], [5.962, 8.538, 11.383], [6.688, 1.162, 6.477], [2.098, 6.033, 10.638], [2.917, 7.122, 7.574], [6.776, 6.211, 12.112], [2.451, 7.998, 16.379], [9.52, 1.925, 18.628], [9.35, 7.27, 19.622], [6.89, -0.032, 23.376], [5.689, 1.593, 13.144], [1.394, -0.143, 16.481], [8.82, 5.744, 21.736], [4.632, 8.158, 17.864], [3.003, 4.917, 18.057], [10.084, 3.704, 20.995], [4.019, 6.823, 20.114], [5.879, 9.754, 18.551], [1.419, 3.79, 16.904], [10.245, 7.605, 13.833], [2.697, 9.525, 17.951], [7.559, 10.261, 15.206], [0.367, 2.079, 20.158], [5.418, 5.544, 22.246], [6.535, 3.641, 18.953], [5.696, 2.133, 20.4], [5.356, 0.705, 14.868], [3.731, 9.136, 22.204], [5.434, 6.521, 18.83], [10.486, 5.653, 20.408], [7.757, 7.322, 21.03], [4.006, 10.023, 19.467], [10.1, 3.476, 16.239], [1.517, 1.529, 12.037], [6.803, 4.546, 23.22], [10.396, 1.659, 14.111], [0.523, 7.245, 21.5], [5.65, 9.587, 22.186], [1.727, 6.617, 17.708], [9.465, 9.593, 18.513], [7.564, 2.411, 21.287], [6.444, 5.828, 20.473], [6.527, 1.193, 18.259], [10.552, 7.393, 16.67], [2.142, 2.208, 21.121], [7.764, 6.039, 17.565], [2.895, 0.279, 20.949], [6.216, 7.615, 22.356], [8.472, 1.367, 16.337], [7.824, 2.666, 17.931], [1.5, 2.964, 18.706], [6.536, -0.0, 20.569], [4.776, 3.831, 21.223], [7.223, 8.797, 13.986], [3.664, 6.276, 22.748], [3.024, 3.803, 20.007], [0.345, 5.334, 18.35], [0.768, 8.634, 15.167], [8.699, 9.002, 21.648], [10.043, 0.536, 21.091], [10.071, 10.159, 12.36], [9.055, 2.132, 23.326], [5.4, 5.558, 16.872], [1.991, 5.37, 20.714], [4.611, 1.022, 21.773], [10.153, 0.436, 17.314], [9.508, 2.101, 11.683], [8.333, 0.66, 22.207], [6.779, 8.082, 19.3], [10.374, 9.022, 20.411], [8.457, 3.787, 22.421], [4.112, 2.282, 19.194], [1.346, 0.261, 19.074], [4.038, 0.003, 16.815], [2.614, 7.403, 21.504], [1.609, 9.334, 21.252], [8.909, 2.81, 14.814], [3.107, 0.645, 15.155], [3.643, 2.01, 13.49], [1.668, 7.999, 19.049], [4.823, 7.851, 15.24], [8.372, 7.083, 13.825], [6.994, 9.223, 16.836], [4.734, 2.977, 16.899], [7.039, 6.097, 14.941], [2.359, 2.327, 15.998], [8.733, 7.826, 17.647]]}, "run_times": ["melt and quench of 2 cells with the learned potential PET-MAD, 64 runs (153 atoms): 2,117 to 4,718 s each on 4 vCPUs (AMD EPYC, Intel Xeon).", "r²SCAN relaxation, 128 runs (153 atoms): 93 to 873 s each on 16 vCPUs (AMD EPYC, Intel Xeon).", "HSE06 single point, 4 runs (153 atoms): 339 to 853 s each on 16 vCPUs (AMD EPYC, Intel Xeon)."]}